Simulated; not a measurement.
{"material": "amorphous Al₅₁Sr₄₉ oxide", "family": "amorphous high-κ oxides", "design": {"base": "Al", "second": "Sr", "second_percent": 49, "third": null, "third_percent": 0, "fourth": null, "fourth_percent": 0, "nitrogen": 0}, "nominal_atomic_percent": {"Al": 22.62, "O": 55.65, "Sr": 21.73}, "method": "One cell of this glass, which learned potentials quenched from the melt and DFT then relaxed. One cell's values scatter about the glass's. Springs kept the hot anions from pairing. So fast a quench leaves more disorder than a real glass has, and the composition may really crystallise or unmix. VASP then calculated the cells in r²SCAN+rVV10 at one k-point, without spin. A cell counts as relaxed if no force is over 0.15 eV/Å. A learned potential proposes how the ions follow a strain or a field, and directions in which it slides are pinned. That can leave one cell's modulus a fifth too high. The moduli are Voigt's averages, an upper bound. Neighbours are counted within 1.32 times the cation's usual distance to its three nearest anions, and their means are over the cations. The mean bond length averages each kind of bond's median. The formation energy is from the elements' crystals and molecules, whose runs had their own cutoff and k-meshes, with no correction. The electrons' responses are plain r²SCAN's. The spectrum is of independent electrons on a finer mesh, with the empty bands raised by HSE06's shift. Tauc's line is fitted where α is 30,000 to 200,000 per cm, and no gap is given where it ends well below the cells' lowest transitions. The index is at 633 nm, from ε∞ in a finite field, with that spectrum's dispersion.", "check_against_measurements": {"summary": "Against measurements on dense films and bulk glasses of oxides and oxynitrides, this method's mean error, and its root-mean-square error in a change, were: density 1% low and 5% (45 cases); Young's modulus 18% low and 21% (29 cases); index 1% high and 3% (34 cases); dielectric constant κ 3% low and 37% (76 cases); Tauc gap 13% low and 23% (31 cases, and 1 with no value). Over amorphous materials of all sorts, they were 1% high and 2% for 50 bond lengths, and 1% high and 13% for 53 coordination numbers. No formation energy or thermal conductivity was compared.", "properties": {"density": {"bar": "met", "least_change_taken_as_resolved": "12%"}, "Young's modulus": {"bar": "missed, with an error in a change of 21% (23% among films), against a bar of 11% and 64% for predicting no change", "least_change_taken_as_resolved": "26%"}, "refractive index": {"bar": "missed, with an error in a change of 4.1% among films, against a bar of 3.5% and 19% for predicting no change", "least_change_taken_as_resolved": "7%"}, "dielectric constant κ": {"bar": "missed, with an error in a change of 37% (45% among films), against a bar of 15% and 90% for predicting no change", "least_change_taken_as_resolved": "57%"}, "Tauc gap": {"bar": "missed, with an error in a change of 23%, against a bar of 9% and 39% for predicting no change", "least_change_taken_as_resolved": "26%"}, "mean bond length": {"bar": "missed, with an error in a change of 2.7% among films, against a bar of 2% and 22% for predicting no change", "least_change_taken_as_resolved": "4%"}, "mean coordination number": {"bar": "missed, with an error in a change of 13% (15% among films), against a bar of 10% and 69% for predicting no change", "least_change_taken_as_resolved": "17%"}}}, "atoms_in_the_cell": {"Al": 22, "O": 55, "Sr": 22}, "density_g_per_cm3": 3.815, "youngs_modulus_gpa": 74.085, "mean_coordination": 5.364, "mean_bond_length_angstrom": 2.273, "formation_energy_ev_per_atom": -3.208, "static_dielectric_constant": 10.491, "refractive_index": 1.714, "tauc_gap_ev": 4.728, "bulk_modulus_gpa": 59.097, "shear_modulus_gpa": 28.691, "electronic_dielectric_constant": 2.876, "hse06_gap_between_levels_at_gamma_ev": 4.273, "failures": [], "structure_from_the_learned_potential": {"cubic_cell_side_angstrom": 11.418, "positions_angstrom": {"Al": [[1.993, 2.613, 0.643], [11.187, 9.37, 3.645], [10.136, 6.832, 2.053], [10.287, 8.993, 0.652], [5.451, 7.703, 9.501], [11.156, 0.441, 1.892], [5.028, 10.73, 1.986], [5.306, 7.128, 5.813], [2.203, 8.075, 9.746], [4.087, 9.361, 7.412], [11.337, 6.536, 4.665], [2.724, 3.365, 9.709], [0.442, 2.229, 7.945], [3.448, 1.943, 3.098], [9.335, 1.887, 3.117], [8.095, 4.671, 1.434], [5.945, 9.779, 4.908], [7.345, 10.091, 10.889], [9.132, 10.376, 6.079], [2.134, 10.645, 8.245], [3.942, 7.88, 0.968], [7.974, 1.84, 6.008]], "O": [[7.917, 0.041, 9.946], [9.717, 6.324, 8.517], [4.211, 3.994, 9.069], [9.643, 9.444, 7.475], [8.96, 0.551, 6.773], [10.102, 10.266, 4.65], [11.06, 10.491, 0.364], [5.55, 8.159, 4.402], [3.47, 6.742, 2.224], [4.758, 2.725, 3.973], [8.813, 3.383, 2.396], [3.912, 9.433, 1.802], [3.895, 10.926, 8.478], [2.331, 9.468, 6.898], [1.587, 3.488, 8.396], [4.753, 10.395, 6.015], [3.786, 8.164, 8.93], [0.114, 2.567, 6.266], [9.727, 6.563, 5.368], [0.83, 5.53, 5.744], [6.249, 10.736, 0.714], [1.341, 6.711, 9.097], [1.353, 9.643, 9.465], [2.415, 8.065, 0.06], [5.93, 10.782, 3.466], [10.725, 7.237, 0.404], [0.699, 10.578, 2.811], [0.623, 8.158, 4.547], [2.436, 1.433, 4.405], [6.456, 5.841, 5.881], [6.497, 2.596, 11.36], [5.134, 7.313, 11.255], [8.604, 9.145, 0.241], [6.418, 1.712, 6.899], [8.561, 6.231, 2.105], [3.729, 6.477, 5.513], [1.778, 4.121, 11.095], [1.059, 0.553, 7.916], [8.315, 3.552, 6.155], [2.962, 1.916, 10.719], [10.145, 8.593, 2.447], [7.553, 9.782, 5.603], [9.324, 0.671, 1.79], [6.403, 6.244, 9.11], [0.788, 1.417, 0.892], [6.632, 9.042, 9.652], [8.092, 1.45, 4.256], [6.426, 4.633, 2.027], [11.022, 1.659, 3.382], [10.539, 2.43, 9.104], [4.108, 0.822, 1.858], [2.614, 3.252, 2.18], [5.516, 8.23, 7.197], [8.704, 4.646, 11.215], [11.32, 5.917, 2.978]], "Sr": [[2.678, 5.541, 7.433], [6.426, 2.13, 2.382], [5.15, 1.006, 10.486], [8.047, 7.482, 7.12], [8.062, 5.126, 4.314], [2.05, 10.638, 0.441], [8.357, 6.924, 10.461], [0.071, 7.931, 7.398], [0.934, 3.49, 4.185], [10.305, 11.172, 9.175], [1.566, 6.032, 1.108], [6.405, 4.184, 7.663], [4.608, 5.114, 3.528], [0.528, 0.427, 5.31], [11.064, 4.923, 9.983], [3.058, 8.446, 4.12], [8.172, 10.197, 2.801], [8.798, 2.136, 11.024], [5.524, 4.791, 11.065], [4.221, 1.328, 6.058], [6.788, 10.883, 7.831], [10.262, 4.539, 6.914]]}}, "structure_relaxed_by_dft": {"cubic_cell_side_angstrom": 11.397, "positions_angstrom": {"Al": [[2.048, 2.596, 0.66], [11.179, 9.347, 3.631], [10.117, 6.811, 2.04], [10.286, 8.978, 0.64], [5.426, 7.701, 9.477], [11.15, 0.438, 1.887], [5.013, 10.748, 1.963], [5.282, 7.118, 5.832], [2.181, 8.063, 9.743], [4.061, 9.344, 7.382], [11.306, 6.513, 4.662], [2.721, 3.291, 9.674], [0.415, 2.219, 7.921], [3.469, 1.986, 3.139], [9.318, 1.875, 3.12], [8.084, 4.663, 1.427], [5.935, 9.741, 4.865], [7.329, 10.09, 10.867], [9.121, 10.346, 6.046], [2.108, 10.627, 8.22], [3.923, 7.886, 0.979], [7.964, 1.817, 6.005]], "O": [[7.895, 0.052, 9.908], [9.689, 6.324, 8.516], [4.224, 3.876, 9.014], [9.612, 9.411, 7.449], [8.961, 0.535, 6.756], [10.092, 10.251, 4.624], [11.052, 10.488, 0.377], [5.552, 8.108, 4.393], [3.46, 6.751, 2.239], [4.795, 2.752, 4.004], [8.792, 3.377, 2.408], [3.898, 9.448, 1.788], [3.876, 10.918, 8.418], [2.298, 9.453, 6.871], [1.575, 3.456, 8.38], [4.712, 10.339, 5.951], [3.76, 8.172, 8.917], [0.085, 2.564, 6.244], [9.691, 6.531, 5.357], [0.809, 5.521, 5.764], [6.219, 10.769, 0.676], [1.338, 6.69, 9.087], [1.338, 9.627, 9.448], [2.39, 8.052, 0.076], [5.935, 10.748, 3.432], [10.705, 7.218, 0.389], [0.726, 10.557, 2.816], [0.614, 8.133, 4.549], [2.449, 1.494, 4.447], [6.405, 5.805, 5.905], [6.5, 2.645, 11.287], [5.101, 7.316, 11.233], [8.596, 9.146, 0.238], [6.43, 1.668, 6.942], [8.536, 6.224, 2.105], [3.686, 6.516, 5.536], [1.852, 4.096, 11.067], [1.022, 0.546, 7.897], [8.289, 3.533, 6.147], [2.977, 1.853, 10.7], [10.145, 8.571, 2.431], [7.541, 9.753, 5.568], [9.313, 0.672, 1.782], [6.36, 6.221, 9.111], [0.807, 1.438, 0.912], [6.623, 9.024, 9.643], [8.067, 1.431, 4.253], [6.4, 4.624, 1.992], [11.009, 1.646, 3.385], [10.487, 2.451, 9.067], [4.099, 0.862, 1.898], [2.647, 3.281, 2.192], [5.51, 8.23, 7.209], [8.757, 4.644, 11.21], [11.298, 5.894, 2.976]], "Sr": [[2.667, 5.507, 7.431], [6.417, 2.133, 2.342], [5.206, 1.054, 10.314], [8.038, 7.447, 7.104], [8.006, 5.107, 4.317], [2.066, 10.651, 0.414], [8.304, 6.907, 10.47], [0.075, 7.904, 7.364], [0.929, 3.486, 4.186], [10.27, 11.14, 9.143], [1.58, 5.992, 1.129], [6.418, 4.146, 7.701], [4.618, 5.149, 3.546], [0.552, 0.418, 5.298], [11.046, 4.95, 9.989], [3.04, 8.475, 4.124], [8.17, 10.169, 2.783], [8.805, 2.145, 10.98], [5.413, 4.794, 11.065], [4.237, 1.308, 6.089], [6.801, 10.798, 7.802], [10.226, 4.518, 6.924]]}}, "run_times": ["melt and quench on the learned potential PET-MAD-S 1.6 (with VASP's single points, to correct its pressure), 6 runs (97 to 99 atoms): 6,889 to 11,015 s each on 4 vCPUs (AMD EPYC).", "r²SCAN+rVV10 relaxation in VASP, 6 runs (97 to 99 atoms): 334 to 1,056 s each on 16 vCPUs (AMD EPYC, Intel Xeon).", "r²SCAN response to a field in VASP, 4 runs (97 to 99 atoms): 760 to 1,653 s each on 16 vCPUs (AMD EPYC, Intel Xeon).", "r²SCAN+rVV10 force constants in VASP, 4 runs (97 to 99 atoms): 484 to 660 s each on 16 vCPUs (AMD EPYC).", "r²SCAN+rVV10 elastic constants in VASP, 6 runs (97 to 99 atoms): 987 to 1,463 s each on 16 vCPUs (AMD EPYC, Intel Xeon).", "HSE06 levels in VASP, 4 runs (97 to 99 atoms): 202 to 339 s each on 16 vCPUs (AMD EPYC, Intel Xeon).", "r²SCAN optical spectrum in VASP, 4 runs (97 to 99 atoms): 599 to 920 s each on 16 vCPUs (AMD EPYC)."]}